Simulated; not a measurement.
{"formula": "Ba2LaNbO6", "space_group": "C2/m", "property": "point defect", "of": {"defect": "Zr on La's site"}, "method": {"name": "r²SCAN supercell at one k-point, searched from several starting structures in PBEsol, relaxed in VASP, given its energies by single points in our DFT code, corrected for its size, and set against HSE06's band edges", "program": "VASP 6.6.1 for the supercells' structures, with our DFT code for their energies, our DFT code for the band edges and the permittivity, and pydefect 0.10.1 for the correction", "known_error": "Twenty donors' levels were 0.15 eV from measured ones on average, but the seven deeper than 0.1 eV were 0.4 off and the worst 1.4; formation energies were 0.5 eV off for Schottky and Frenkel pairs, nearly all in halides, and a like calculation of neutral oxygen vacancies was 0.8 eV off. All those tests but the oxygen vacancies' had VASP's energies for the supercells, and not our DFT code's. The cells weren't relaxed again in our DFT code, which would usually change the energies only slightly. A capture's relaxation and emission peak are more sensitive to that."}, "notes": ["Charges from +2 to −1 were calculated, in a supercell of 60 atoms whose images lie 10.5 Å apart. There, at one mean-value k-point, away from Γ, VASP relaxed twelve defect structures with PBEsol, and then, with r²SCAN, the best at each charge that the defect held. A relaxation stops, often at its first step in the second functional, once it is predicted to gain under 4 meV more in the first or 8 meV in the second, and that gain is counted. One that runs out of steps may have up to 50 meV left. The size correction (after Kumagai and Oba) uses a static permittivity of 35 to 61 by axis.", "Only the nearest neighbours are listed, so longer bonds may be left out. In such a compound of Nb, HSE06's gap may be too wide as well as too narrow, and the levels' depths err with it. The edges' error also passes into the formation energies of charged states, and of those with a shallow or localised carrier.", "The remaining notes are on the crystal's structure and ground state.", "In a wide-gap oxide of Ti, V, Nb, Ta, Mo or W, the gap in r²SCAN is typically 0 to 15% below the measured edge of absorption, by our tests."], "caution": "Some of these results are doubtful; see the notes after them.", "structure": {"cell": {"a": 10.529, "b": 6.092, "c": 6.171, "beta": 125.13}, "sites": [["Ba", "4i", 0.2478, 0, 0.7407], ["La", "2a", 0, 0, 0], ["Nb", "2d", 0, 0.5, 0.5], ["O", "4i", 0.2738, 0, 0.2012], ["O", "8j", 0.0402, 0.2687, 0.3152]], "relaxed_in": "r²SCAN", "starting_structure": "a measured one from the Crystallography Open Database"}, "values": {"host_band_gap_eV": 4.58, "stable_charges": [2, 1], "further_charges_may_be_stable": true, "transition_levels": [{"charges": "+2/+1", "above_valence_band_eV": 1.06, "below_conduction_band_eV": 3.52}], "formation_energy_with_fermi_level_at_valence_band_top_eV": {"+2": -4.69, "+1": -3.63}, "formation_energy_with_fermi_level_in_mid_gap_eV": -1.34, "growth_for_these_energies": {"favours_the_defect": "most", "chemical_potentials_from_elements_at_0_K_eV": {"Zr": -2.46, "La": -1.85}, "in_equilibrium_with": ["solid BaNbO₃ from the Materials Project", "solid BaZrO₃ from the Materials Project"]}, "unpaired_electrons": {"+2": 1, "+1": 0}, "capture_of_a_carrier": {"charge_before": 2, "captures": "electron", "zero_phonon_line_eV": 3.52, "relaxation_energy_eV": null, "mean_phonon_energy_meV": null, "huang_rhys_factor": null, "classical_barrier_to_nonradiative_capture_eV": null, "emission_peak_if_radiative_eV": null, "emission_width_at_300_K_eV": null}}, "ground_state": {"method": "r²SCAN", "program": "our DFT code", "energy_above_hull_meV_per_atom": 0, "magnetic_order": "none"}, "notes_on_the_results": {"notes": ["Aligned by the mean electrostatic potential, HSE06's valence-band top lies 0.72 eV below r²SCAN's, and its conduction-band bottom 0.29 eV above r²SCAN's, whose gap is 3.58 eV with the supercell's settings. Unless it is said below, a deep level stays put while those edges move, so its depth changes by that edge's shift.", "The formation energies and levels are from single points in our DFT code with r²SCAN, at the same k-point, on the structures that VASP relaxed: the perfect cell's and the defect's at charges of +2 and +1, and also as the trapped electron distorts it. The elements' energies are our DFT code's too, as the chemical potentials are. The structures, the spins, the orbitals that decide which states count and the relaxation that follows a capture are VASP's. So are r²SCAN's own gap and band edges above, and the energy by which the perfect crystal traps a carrier, which therefore compares only roughly with the energies here.", "It isn't known whether the defect can turn negative.", "At a charge of +1, it has 6 O at 2.12 to 2.15 Å, where La had 6 O at 2.39 Å. At a charge of +2, with one unpaired electron and 47% of the atoms' spin on four O, it has 6 O at 2.10 to 2.15 Å, where La had 6 O at 2.39 Å. At a charge of 0 the defect has the localised electron. 76% of its orbital is on one Nb. The Nb's 6 bonds to O, of 1.96 to 2.21 Å, lengthen by between 0.01 and 0.10 Å.", "At a charge of +2 the defect can capture an electron from the conduction-band bottom, which frees 3.52 eV. The energy that the atoms then give to phonons is too sensitive to the small forces that were left on the initial structure, so it isn't given, and nor is what follows from it. Any error in HSE06's gap passes into these energies. Transitions within Zr's own d or f shells weren't calculated. The electron is taken from its band's edge, though by this method it first traps itself in this crystal, by 0.20 eV, which would lower the zero-phonon line by as much.", "Where Zr has a partly filled d or f shell, its levels are less sure, since r²SCAN misplaces such a shell. At a charge of −1 the extra electrons spread widely from each of the search's usual starting structures that settled in PBEsol, whose conduction band lies too low. A DX centre isn't ruled out.", "An electron traps itself beside it by 0.20 eV, and in the perfect crystal by 0.20 eV, both by VASP, so the defect hardly binds it, and the energy and levels at a charge of 0 aren't counted.", "These numbers aren't settled, and are only for information. With the Fermi level at the valence-band top, the formation energy came out at 0.86 eV at a charge of 0. A localised carrier's energy is from an orbital of the distorted cell without it, and moves with its band edge from r²SCAN to HSE06. Counted from the valence-band top, the runs put the level (+1/0) at 4.49 eV.", "O₂ is taken as no richer than at 1000 K and 1 bar, and all else is at 0 K. With the Fermi level less than 3.63 eV above the valence-band top its energy is below zero, so it would form until it had pushed the Fermi level back."]}, "run_times": {"this_property": ["Our DFT code, r²SCAN single point (10 atoms, 60 k-points): 10 s on 4 vCPUs (Intel Xeon).", "Our DFT code, HSE06 single point with band energies (10 atoms, 3×3×3 k-mesh, bands at 6 k-points): 24 s on 16 vCPUs (AMD EPYC).", "Our DFT code, r²SCAN single point with band energies (10 atoms, 5×5×5 k-mesh, bands at 4 k-points): 19 s on 4 vCPUs (Intel Xeon).", "Our DFT code, r²SCAN DFPT Γ-point phonons, permittivity and Born charges with their ground state (10 atoms, 60 k-points, further k-points of its own for the field's response): 18 s on 16 vCPUs (AMD EPYC).", "pydefect, finite-size charge corrections, 22 runs: 2 to 3 s each on 4 vCPUs (Intel Xeon), summing to 46 s.", "Our DFT code, r²SCAN single point, 4 runs (60 atoms, 1 k-point): from 17 s (charged cell) to 45 s (spin-polarised, charged cell) on 4 vCPUs (Intel Xeon), summing to 98 s.", "Our DFT code, r²SCAN single point with band energies (10 atoms, 5×5×5 k-mesh, bands at 16 k-points): 14 s on 4 vCPUs (Intel Xeon).", "Its runs, timed or not, include those on the perfect crystal, and any on an element, but not those behind its hull of competing phases."]}}